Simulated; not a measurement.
{"material": "amorphous SiO₂/largely crystalline HfO₂ with an oxide layer of 75% Be and 25% Ce", "family": "dipole layers between amorphous silica and largely crystalline hafnia", "design": {"dopant": "Be", "codopant": "Ce", "share": 25}, "added_cations_1e14_per_cm2": {"Be": 5.44, "Ce": 1.81}, "method": "Learned potentials made this structure. NEP89 quenched the two films, and PET-MAD relaxed them, and then, with every mass set to 25 u, melted the middle of the stack at 5000 K, held it at 3200 K for 4.5 ps, cooled it to 1400 K in 9 ps and then to 100 K, and relaxed it. r²SCAN at 500 eV (PAW, Γ point, dipole correction) then relaxed it for up to 12 steps, towards 0.12 eV/Å. Atoms tagged 0 stayed where the potentials put them, and those tagged 2 moved as one body. The undoped stacks' and crystalline oxides' values were calculated beforehand in the DFT code, with the same PAW files. A threshold shift is the vacuum step of a blank, which is the same stack with a layer of HfO₂, less this stack's.", "check_against_measurements": "This method missed its check: for six elements, differences between mean shifts were 0.32 V off, where 0.25 was allowed and predicting no change gives 0.44. That supports a large change's direction, and not its size. The other quantities are unchecked. No measured shift was compared for Be. No measured shift was compared for Ce.", "limits": "There is no silicon channel, gate metal or fixed charge, and the layer was put at the interface by hand. The potentials have no explicit long-range electrostatics. PET-MAD's energies favour large dipoles more than r²SCAN's do, so it probably exaggerates differences between layers. The slab's free faces can set its gap. The melt's height is fixed by an assumed volume for each oxide, which the added thickness mostly repeats.", "note": "This is one small glass. Its step scatters from glass to glass by 0.6 to 1.2 V, depending on the layer, so only the mean of many is a prediction. A state's shares are as the DFT code divides it among the atoms, and another division would give other shares.", "zero_of_the_shifts": "The blank only adds HfO₂ to HfO₂, which should shift nothing, yet its vacuum step lies 0.26 ± 0.05 V from that of the stack with no layer, for an unknown cause. So the zero of these shifts is unsure by about that much, and those from the blank were mostly more negative than the measured ones. This layer's mean shift is negative from the blank and positive from the stack with no layer, so the calculation doesn't show which way it moves a threshold.", "threshold_shift_of_all_cells_V": {"mean": -0.1, "standard_error": 0.067, "cells": 124, "mean_from_the_stack_with_no_layer": 0.153}, "r2SCAN": {"vacuum_step_hafnia_less_silica_eV": -0.653, "slab_gap_eV": 1.067, "highest_filled_state_shares": {"O": 0.94, "Si": 0.0, "Hf": 0.05, "Be": 0.0, "Ce": 0.01}, "lowest_empty_state_shares": {"O": 0.03, "Si": 0.0, "Hf": 0.0, "Be": 0.0, "Ce": 0.96}, "threshold_shift_V": -0.518, "largest_force_left_eV_per_angstrom": 0.084, "dopants": {"Be": {"effective_coordination_number": 2.87, "oxygen_bond_angstrom": 1.552, "share_of_its_oxygens_on_Si": 0.67, "share_of_its_oxygens_on_Hf": 0.27}, "Ce": {"effective_coordination_number": 3.88, "oxygen_bond_angstrom": 2.159, "share_of_its_oxygens_on_Si": 0.5, "share_of_its_oxygens_on_Hf": 0.5}}, "Si_O_Si_bridges": 38, "oxygens_on_one_Si": 20, "O_O_bonds": 0}, "structure_from_the_learned_potentials": {"cell_angstrom": [10.5, 10.5, 28.0], "elements": "O O O O O Si Si O O O O O O O Si O O Si O O O Si Si Si Si O O Si O O O Si O Si O O O O O O O Si O O O Si O Si O O Si Si O O Si O Si O O Si Si O O O Si O Si O O Si O Si Hf Hf Hf Hf Hf O O O O Hf O O Hf O Hf Hf Hf O O O O Hf O Hf O O O O O O O O O O O O O O O Hf Hf O Hf O Hf O O O Hf O Hf O O O O Hf O Hf O Hf Hf Hf O O O O O O O O O Hf Be O O Be O Be Ce O O Be O Ce O O Be O O Be", "tags": "111011110011111000011110100010110000011011011000010000010010110001100001212121212122212122111222111222212211211212212212111122111111212212212211111111111111111111", "positions_angstrom": [[7.926, 7.2, 16.6], [6.954, 7.711, 11.51], [2.241, 4.486, 9.954], [6.349, 4.383, 5.724], [7.026, 8.981, 9.246], [7.899, 6.42, 18.048], [2.801, 3.15, 10.714], [4.909, 6.148, 11.491], [3.03, 7.819, 6.076], [0.044, 4.913, 8.455], [10.417, 0.395, 9.822], [9.529, 7.356, 14.35], [8.313, 10.052, 11.512], [7.348, 4.954, 11.213], [1.238, 0.578, 10.814], [4.617, 9.996, 6.245], [5.6, 1.878, 5.73], [1.66, 4.864, 8.511], [2.139, 3.711, 7.479], [6.23, 3.129, 18.862], [0.574, 6.717, 12.259], [7.658, 3.388, 10.779], [2.465, 8.89, 9.395], [7.954, 4.515, 5.988], [6.419, 6.268, 10.898], [3.749, 8.804, 8.425], [10.024, 2.492, 7.41], [2.183, 3.877, 5.858], [6.445, 2.937, 9.823], [4.959, 3.397, 7.804], [10.36, 8.094, 16.745], [0.076, 6.233, 13.752], [3.728, 3.622, 5.428], [8.817, 10.15, 6.124], [9.662, 0.844, 5.393], [1.021, 2.878, 5.262], [1.15, 9.013, 8.423], [7.73, 2.281, 11.927], [6.393, 6.462, 9.27], [2.187, 6.271, 7.916], [9.929, 4.76, 13.88], [3.186, 8.998, 15.138], [5.723, 0.973, 8.203], [9.988, 8.511, 10.251], [2.518, 10.303, 10.213], [6.803, 7.678, 8.275], [1.872, 5.429, 5.449], [10.202, 9.527, 8.907], [5.679, 7.827, 7.106], [1.575, 2.12, 11.024], [5.149, 3.364, 6.176], [10.038, 2.383, 5.782], [9.385, 9.998, 7.626], [8.171, 4.303, 7.604], [5.798, 0.552, 6.621], [3.92, 2.328, 9.898], [9.48, 3.697, 8.352], [8.848, 3.365, 5.242], [0.59, 10.261, 12.083], [4.233, 8.568, 6.911], [6.989, 9.23, 10.884], [9.024, 3.321, 9.852], [7.244, 10.468, 6.241], [8.555, 5.945, 5.472], [9.135, 7.288, 6.191], [3.23, 3.762, 12.131], [5.258, 2.34, 8.974], [8.223, 7.359, 7.55], [0.26, 7.228, 6.369], [1.817, 6.752, 6.404], [8.934, 8.699, 5.39], [9.104, 8.038, 15.745], [0.956, 1.371, 22.322], [5.004, 4.887, 18.548], [3.551, 3.121, 21.237], [0.213, 8.453, 18.707], [8.799, 6.621, 21.213], [0.722, 4.497, 16.826], [2.434, 4.87, 20.941], [8.604, 5.007, 17.669], [7.679, 4.872, 20.929], [3.634, 3.349, 14.04], [4.922, 3.125, 22.71], [7.364, 10.115, 22.747], [6.216, 1.369, 22.333], [1.126, 10.137, 18.79], [3.552, 6.623, 21.234], [7.821, 10.408, 17.244], [8.797, 10.121, 21.212], [2.108, 3.118, 22.758], [7.276, 5.443, 14.234], [3.912, 1.732, 16.974], [4.189, 5.227, 14.228], [6.216, 4.871, 22.33], [10.166, 3.12, 22.688], [0.96, 4.868, 22.323], [0.079, 1.168, 14.189], [2.673, 8.103, 16.438], [2.046, 3.155, 15.128], [4.961, 1.377, 20.751], [4.961, 8.371, 20.75], [7.365, 6.621, 22.744], [2.106, 6.621, 22.75], [3.89, 10.115, 19.095], [7.68, 8.37, 20.926], [10.208, 1.374, 20.732], [1.038, 1.678, 16.896], [9.044, 3.043, 19.057], [10.209, 8.375, 20.734], [6.136, 4.653, 16.817], [6.317, 9.847, 18.448], [6.218, 8.368, 22.328], [7.619, 3.174, 17.341], [7.364, 3.122, 22.746], [0.96, 8.372, 22.321], [3.896, 6.641, 19.133], [3.549, 10.124, 21.233], [4.92, 10.124, 22.705], [4.775, 1.921, 14.467], [2.105, 10.121, 22.754], [2.44, 3.079, 17.373], [9.063, 6.923, 19.079], [5.089, 1.34, 18.57], [6.494, 6.478, 18.812], [10.167, 6.622, 22.688], [4.92, 6.622, 22.71], [3.382, 4.951, 17.102], [4.86, 8.393, 18.588], [1.091, 6.528, 18.501], [10.493, 2.602, 15.388], [3.753, 3.138, 19.059], [10.401, 4.724, 18.669], [8.797, 3.122, 21.214], [1.94, 6.285, 16.641], [2.433, 1.373, 20.938], [10.208, 4.869, 20.736], [6.516, 1.417, 16.988], [2.435, 8.374, 20.94], [4.959, 4.876, 20.751], [1.112, 3.103, 18.98], [10.164, 10.127, 22.687], [7.68, 1.37, 20.935], [9.09, 1.5, 17.067], [0.003, 1.304, 18.611], [4.451, 1.008, 15.641], [5.225, 7.556, 16.778], [1.949, 9.627, 14.328], [9.771, 9.788, 11.303], [2.14, 7.742, 10.512], [0.648, 7.588, 10.992], [3.191, 6.505, 12.65], [9.074, 10.024, 18.872], [8.351, 9.446, 15.593], [0.895, 10.491, 13.702], [8.551, 3.366, 15.457], [5.861, 6.381, 15.257], [3.933, 7.898, 14.068], [4.304, 10.01, 15.654], [7.275, 0.834, 11.766], [6.036, 10.448, 11.323], [1.48, 6.259, 14.606], [8.478, 4.513, 14.427]]}, "structure_after_r2SCAN": {"cell_angstrom": [10.5, 10.5, 28.0], "elements": "O O O O O Si Si O O O O O O O Si O O Si O O O Si Si Si Si O O Si O O O Si O Si O O O O O O O Si O O O Si O Si O O Si Si O O Si O Si O O Si Si O O O Si O Si O O Si O Si Hf Hf Hf Hf Hf O O O O Hf O O Hf O Hf Hf Hf O O O O Hf O Hf O O O O O O O O O O O O O O O Hf Hf O Hf O Hf O O O Hf O Hf O O O O Hf O Hf O Hf Hf Hf O O O O O O O O O Hf Be O O Be O Be Ce O O Be O Ce O O Be O O Be", "tags": "111011110011111000011110100010110000011011011000010000010010110001100001212121212122212122111222111222212211211212212212111122111111212212212211111111111111111111", "positions_angstrom": [[8.092, 7.298, 16.447], [6.952, 7.67, 11.489], [2.251, 4.496, 9.95], [6.349, 4.383, 5.724], [7.006, 8.974, 9.252], [8.071, 6.534, 17.899], [2.798, 3.145, 10.691], [4.914, 6.094, 11.364], [3.03, 7.819, 6.076], [0.044, 4.913, 8.455], [10.405, 0.418, 9.772], [9.669, 7.427, 14.23], [8.299, 10.015, 11.519], [7.37, 4.921, 11.183], [1.204, 0.609, 10.772], [4.617, 9.996, 6.245], [5.6, 1.878, 5.73], [1.66, 4.864, 8.511], [2.139, 3.711, 7.479], [6.405, 3.239, 18.717], [0.62, 6.69, 12.139], [7.664, 3.348, 10.767], [2.468, 8.932, 9.381], [7.954, 4.515, 5.988], [6.445, 6.226, 10.852], [3.749, 8.804, 8.425], [10.024, 2.492, 7.41], [2.183, 3.877, 5.858], [6.437, 2.921, 9.819], [4.959, 3.397, 7.804], [10.476, 8.315, 16.592], [0.184, 6.276, 13.655], [3.728, 3.622, 5.428], [8.817, 10.15, 6.124], [9.662, 0.844, 5.393], [1.021, 2.878, 5.262], [1.15, 9.013, 8.423], [7.71, 2.242, 11.914], [6.431, 6.428, 9.23], [2.187, 6.271, 7.916], [10.08, 4.79, 13.816], [3.29, 9.109, 14.96], [5.723, 0.973, 8.203], [9.988, 8.512, 10.239], [2.5, 10.354, 10.175], [6.803, 7.678, 8.275], [1.872, 5.429, 5.449], [10.202, 9.527, 8.907], [5.679, 7.827, 7.106], [1.542, 2.15, 10.987], [5.149, 3.364, 6.176], [10.038, 2.383, 5.782], [9.385, 9.998, 7.626], [8.171, 4.303, 7.604], [5.798, 0.552, 6.621], [3.898, 2.31, 9.865], [9.48, 3.697, 8.352], [8.848, 3.365, 5.242], [0.575, 10.274, 12.038], [4.233, 8.568, 6.911], [6.973, 9.201, 10.893], [9.029, 3.283, 9.841], [7.244, 10.468, 6.241], [8.555, 5.945, 5.472], [9.135, 7.288, 6.191], [3.292, 3.731, 12.09], [5.25, 2.336, 8.97], [8.223, 7.359, 7.55], [0.26, 7.228, 6.369], [1.817, 6.752, 6.404], [8.934, 8.699, 5.39], [9.234, 8.166, 15.594], [1.146, 1.482, 22.163], [5.174, 4.986, 18.4], [3.741, 3.233, 21.078], [0.389, 8.581, 18.553], [8.989, 6.732, 21.055], [0.883, 4.599, 16.66], [2.625, 4.981, 20.782], [8.762, 5.112, 17.543], [7.87, 4.983, 20.77], [3.848, 3.435, 13.957], [5.112, 3.237, 22.552], [7.554, 10.227, 22.588], [6.406, 1.481, 22.174], [1.309, 10.258, 18.637], [3.742, 6.734, 21.075], [8.002, 10.506, 17.08], [8.987, 10.232, 21.054], [2.298, 3.23, 22.599], [7.457, 5.558, 14.064], [4.103, 1.827, 16.814], [4.304, 5.361, 14.084], [6.406, 4.982, 22.172], [10.356, 3.232, 22.53], [1.151, 4.98, 22.165], [0.225, 1.332, 14.047], [2.819, 8.176, 16.24], [2.247, 3.25, 14.998], [5.151, 1.489, 20.593], [5.152, 8.483, 20.591], [7.555, 6.732, 22.586], [2.297, 6.733, 22.592], [4.083, 10.221, 18.928], [7.871, 8.482, 20.767], [10.398, 1.486, 20.573], [1.201, 1.799, 16.741], [9.228, 3.143, 18.892], [10.399, 8.486, 20.575], [6.3, 4.77, 16.667], [6.515, 9.948, 18.3], [6.408, 8.48, 22.17], [7.786, 3.267, 17.211], [7.554, 3.234, 22.588], [1.15, 8.483, 22.162], [4.064, 6.747, 18.96], [3.74, 10.236, 21.074], [5.11, 10.236, 22.546], [5.041, 2.038, 14.342], [2.296, 10.233, 22.596], [2.622, 3.157, 17.227], [9.229, 7.059, 18.916], [5.27, 1.428, 18.422], [6.658, 6.594, 18.647], [10.357, 6.734, 22.529], [5.11, 6.734, 22.551], [3.571, 5.032, 16.936], [5.063, 8.492, 18.437], [1.244, 6.64, 18.306], [10.644, 2.755, 15.254], [3.928, 3.238, 18.904], [10.577, 4.824, 18.517], [8.988, 3.233, 21.055], [2.129, 6.354, 16.502], [2.623, 1.485, 20.78], [10.399, 4.981, 20.577], [6.695, 1.505, 16.855], [2.626, 8.486, 20.782], [5.149, 4.987, 20.592], [1.291, 3.22, 18.828], [10.354, 10.238, 22.528], [7.87, 1.482, 20.777], [9.261, 1.594, 16.906], [0.176, 1.412, 18.457], [4.652, 1.108, 15.484], [5.405, 7.727, 16.607], [2.023, 9.732, 14.201], [9.755, 9.751, 11.327], [2.174, 7.778, 10.488], [0.674, 7.588, 10.914], [3.232, 6.576, 12.552], [9.254, 10.144, 18.717], [8.435, 9.545, 15.383], [0.96, 10.595, 13.61], [8.66, 3.449, 15.326], [6.023, 6.468, 15.119], [3.99, 8.022, 13.852], [4.418, 10.129, 15.419], [7.244, 0.799, 11.789], [6.012, 10.404, 11.35], [1.613, 6.336, 14.458], [8.597, 4.58, 14.305]]}, "run_times": ["melt and quench of 2 cells with the learned potential PET-MAD, 64 runs (162 atoms): 1,854 to 4,591 s each on 4 vCPUs (AMD EPYC, Intel Xeon).", "r²SCAN relaxation, 128 runs (162 atoms): 320 to 6,192 s each on 16 vCPUs (AMD EPYC, Intel Xeon).", "HSE06 single point, 4 runs (162 atoms): 455 to 1,738 s each on 16 vCPUs (AMD EPYC, Intel Xeon)."]}